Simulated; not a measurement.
{"formula": "K4CePu3S8", "space_group": "R-3m", "property": "orbital make-up of the electronic states", "method": {"name": "r²SCAN+rVV10, with Löwdin's projections of the states", "program": "our DFT code", "known_error": "In our tests on 61 crystals, our DFT code and VASP agreed within 0.05 eV on a centre and 1 point on a share nine times in ten, but another choice of orbitals often changes a share by 10 to 60% of itself, and typically moves a centre by 0.1 eV, or by 0.3 for an early metal's d and 0.7 for a metal's p."}, "notes": ["Our DFT code projects the states on free atoms' orbitals, made orthogonal by Löwdin's method, and our own script averages over energy, so counts and shares are approximate.", "A shell's centre is the mean energy of the middle 80% of its filled states, over all its element's atoms, and its marks are the means around their 10% and 90% points. Its count includes its share of the bonds, so a formally empty shell has one too.", "Energies are from the valence-band top, and states are counted down to −12 eV, or −17 for K 3p, Ce 5d, Pu 6d and S 3p. A shell may have gaps between its marks, so its centre is a mean and needn't be a level. Weight in a distant band can pull a mark far out, and the centre too.", "In reality the 5f states of Pu are much changed by spin–orbit coupling and by correlation, which are left out, so their figures are only a rough guide.", "The shares of the highest filled and the lowest empty state are means over any states that are degenerate with them. Those within 0.3 eV can differ, since a flatter band nearby can outweigh that state.", "The rest of the states lies in shells that aren't named, such as most elements' outer s, or in no orbital, as between the atoms. Most metals' empty p shells aren't projected on, so their neighbours' counts and shares take in part of that weight.", "The d shells of Ce and Pu are wide enough to take in part of the neighbours' states, so their weight in the filled states can be too high.", "These states are calculated without spin–orbit coupling, which would split Ce 4f.", "The remaining notes are on the crystal's structure and ground state.", "r²SCAN leaves the 4f electron of trivalent Ce at the Fermi level, which can make an insulator a metal. A partly filled 4f shell has several states in r²SCAN, and a calculation can end in one that is up to 0.1 eV per atom above the lowest.", "A partly filled 5f shell has several states in r²SCAN, and a calculation can end in one that is up to 0.1 eV per atom above the lowest, with another gap and another ranking of the magnetic orders.", "r²SCAN puts the filled 5f levels of plutonium too high and the empty ones too low, so the real gap may be much wider than r²SCAN's.", "r²SCAN+rVV10 can choose the wrong magnetic order, or give one to a crystal that really has none."], "caution": "The crystal's structure or ground state is in some doubt; see the notes after the results.", "values": {"filled_shells": {"K 3p": {"electrons_per_atom": 6.0, "centre_eV": -14.53, "lower_mark_eV": -14.7, "upper_mark_eV": -14.3}, "Ce 5d": {"electrons_per_atom": 1.7, "centre_eV": null, "lower_mark_eV": null, "upper_mark_eV": -2.6}, "Ce 4f": {"electrons_per_atom": 1.2, "centre_eV": -0.31, "lower_mark_eV": -2.7, "upper_mark_eV": 0.0}, "Pu 6d": {"electrons_per_atom": 2.0, "centre_eV": null, "lower_mark_eV": null, "upper_mark_eV": -2.9}, "Pu 5f": {"electrons_per_atom": 5.3, "centre_eV": -1.08, "lower_mark_eV": -2.6, "upper_mark_eV": -0.6}, "S 3p": {"electrons_per_atom": 4.8, "centre_eV": -3.21, "lower_mark_eV": -4.2, "upper_mark_eV": -2.4}}, "shares_within_0.3_eV_of_the_valence_band_top_percent": {"Ce 4f": 95, "Pu 5f": 3, "Pu 6d": 1, "the rest": 1}, "shares_within_0.3_eV_of_the_conduction_band_bottom_percent": {"Pu 5f": 86, "S 3p": 5, "Pu 6d": 4, "Ce 4f": 2, "Ce 5d": 1, "the rest": 2}, "shares_of_the_highest_filled_state_percent": {"Ce 4f": 97, "Pu 5f": 2}, "shares_of_the_lowest_empty_state_percent": {"Pu 5f": 91, "Pu 6d": 4, "Ce 5d": 2, "S 3p": 1, "the rest": 1}, "other_spins_edge_below_the_valence_band_top_eV": 2.19, "other_spins_edge_above_the_conduction_band_bottom_eV": 0.84, "top_and_bottom_have_opposite_spins": false}, "structure": {"cell": {"a": 8.316, "c": 21.691}, "sites": [["K", "3a", 0, 0, 0], ["K", "9e", 0.5, 0, 0], ["Ce", "3b", 0, 0, 0.5], ["Pu", "9d", 0.5, 0, 0.5], ["S", "6c", 0, 0, 0.2347], ["S", "18h", 0.1652, 0.8348, 0.0974]], "relaxed_in": "r²SCAN+rVV10", "starting_structure": "a calculated one from the Alexandria database"}, "ground_state": {"method": "r²SCAN+rVV10", "program": "our DFT code", "energy_above_hull_meV_per_atom": 0, "magnetic_order": "ferromagnetic", "kind_of_order_is_decided_in_this_method": false}, "notes_on_the_results": {"notes": ["Part of Ce 5d lies far down, among the s bands, which pull its lower mark down to −12.6 eV, and can pull its centre too, which comes out at −4.45 eV, so neither is given as a value.", "Part of Pu 6d lies far down, among the s bands, which pull its lower mark down to −12.9 eV, and can pull its centre too, which comes out at −5.26 eV, so neither is given as a value.", "The highest energy at which K 3p holds most of the states is −14.40 eV, and the next band begins 0.85 eV above that.", "The remaining notes are on the crystal's structure and ground state.", "The ground state's moments on plutonium are the spins alone, without the orbital moments that spin–orbit coupling brings. The real moments on plutonium, and their order, may be quite different, or they may vanish.", "The magnetic order is undecided, since the lowest states are too close to rank with confidence."]}, "run_times": {"this_property": ["Our DFT code, r²SCAN+rVV10 single point with density of states (16 atoms, 5×5×5 k-mesh, 8×8×8 k-mesh for the density of states, spin-polarised): 2.2 min on 16 vCPUs (Intel Xeon)."]}}